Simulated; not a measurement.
{"formula": "La2NiAuN", "space_group": "P4/mmm", "property": "electric field gradients and quadrupole couplings", "method": {"name": "r²SCAN", "program": "dft", "known_error": "In our tests on 74 crystals, none a known magnet or with a U, 83 quadrupole couplings lay typically 10% from the measured ones, but small ones can be far off, and in four salts with nearly degenerate d orbitals Fe's Mössbauer splittings were mostly 1.6 to 3 times too large."}, "notes": ["Spin–orbit coupling is left out, which can move the gradients at and beside Au. In our tests it moved some heavy elements' by next to nothing, and Bi's in Bi₂Se₃ by over half.", "The gradients are those of the magnetic state, whose order, uneven filling of the orbitals or slight distortion can give a site a gradient or an asymmetry that the structure's symmetry forbids."], "caution": "Some of these results are doubtful; see the notes after them.", "structure": {"cell": {"a": 5.249, "c": 3.709}, "sites": [["La", "2e", 0, 0.5, 0.5], ["Ni", "1a", 0, 0, 0], ["Au", "1c", 0.5, 0.5, 0], ["N", "1b", 0, 0, 0.5]], "relaxed_in": "r²SCAN", "starting_structure": "a calculated one from the Alexandria database"}, "values": {"sites": null}, "ground_state": {"method": "r²SCAN", "program": "dft", "energy_above_hull_meV_per_atom": 108, "magnetic_order": "ferromagnetic"}, "notes_on_the_results": {"notes": ["The gradients are for atoms at rest. Vzz is the tensor's principal value of largest size, in 10²¹ V/m², and η its asymmetry. C_Q is the size of eQVzz/h, for ¹⁹⁷Au, which has spin 3/2 and Q = +547 mb (Stone, IAEA, INDC(NDS)-0833, 2021). None is given as a value, since a gradient at Au didn't settle.", "The gradient at Au didn't settle, since its Vzz of about −0.59 changes by 0.38 on a coarser mesh of k-points.", "Vzz at other sites: La −24.3, Ni −3.28, N +1.62.", "At another element's site that isn't called unsure, a coarser mesh of k-points may change the gradient by up to a quarter, or by 0.04 × 10²¹ V/m² where it is small.", "The remaining notes are on the crystal's structure and ground state.", "DFT often gives a metal weak moments that the real one lacks, so this one's may not be real."]}, "run_times": {"this_property": ["r²SCAN single point with electric field gradients (5 atoms, 3,630 k-points, spin-polarised, 800 eV cutoff): 97 s on 16 vCPUs (Intel Xeon).", "r²SCAN single point with electric field gradients (5 atoms, 1,782 k-points, spin-polarised, 800 eV cutoff): 1.9 min on 4 vCPUs (AMD EPYC).", "Together these used 33 vCPU-minutes."]}}